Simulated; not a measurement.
{"formula": "BaSc2Sb2O", "space_group": "P4/mmm", "property": "electric field gradients and quadrupole couplings", "method": {"name": "r²SCAN+rVV10", "program": "dft", "known_error": "In our tests on 74 crystals, 83 quadrupole couplings of various elements lay typically 10% from the measured ones, and within 25% four times in five, though small ones can be far off."}, "notes": ["The gradients are for atoms at rest. Vzz is the tensor's principal value of largest size. A coupling is the size of eQVzz/h, for the isotope's tabulated quadrupole moment Q (Stone, IAEA, INDC(NDS)-0833, 2021).", "Spin–orbit coupling is left out, which can move the gradients at and beside Sb. In our tests it moved some heavy elements' by next to nothing, and Bi's in Bi₂Se₃ by over half."], "caution": "Some of these results are doubtful; see the notes after them.", "structure": {"cell": {"a": 4.361, "c": 7.816}, "sites": [["Ba", "1a", 0, 0, 0], ["Sc", "2e", 0, 0.5, 0.5], ["Sb", "2h", 0.5, 0.5, 0.2415], ["O", "1b", 0, 0, 0.5]], "relaxed_in": "r²SCAN+rVV10", "starting_structure": "a calculated one from the Alexandria database"}, "values": {"sites": {"Ba": {"Vzz_1e21_V_per_m2": 0.2, "asymmetry": 0.0, "isotope": "137Ba", "quadrupole_coupling_size_MHz": 1.13, "highest_NQR_line_MHz": 0.565}, "Sc": {"Vzz_1e21_V_per_m2": -3.56, "asymmetry": 0.73, "isotope": "45Sc", "quadrupole_coupling_size_MHz": 18.9, "highest_NQR_line_MHz": 3.82}, "Sb": {"Vzz_1e21_V_per_m2": 6.56, "asymmetry": 0.0, "Vzz_axis": "along c", "isotope": "121Sb", "quadrupole_coupling_size_MHz": 86.2, "highest_NQR_line_MHz": 25.9}, "O": {"Vzz_1e21_V_per_m2": -1.69, "asymmetry": 0.0, "isotope": "17O", "quadrupole_coupling_size_MHz": 1.05, "highest_NQR_line_MHz": 0.314}}}, "ground_state": {"method": "r²SCAN+rVV10", "program": "dft", "energy_above_hull_meV_per_atom": 20, "magnetic_order": "none"}, "notes_on_the_results": {"notes": ["By Löwdin's projections, Sb's p orbital along the axis of Vzz holds 1.26 electrons, and the two across it 1.36 each on average. These counts move charge from anions to cations, so they compare only between sites with like neighbours, and to about 0.03 electron. In our tests an imbalance of under 0.2 electron followed the gradient poorly.", "At Ba, Sc and O, a coarser mesh of k-points may change the gradient by up to a quarter, or by 0.04 × 10²¹ V/m² where it is small."]}, "run_times": {"this_property": ["r²SCAN+rVV10 single point with electric field gradients (6 atoms, 2,700 k-points): 11 s on 16 vCPUs (AMD EPYC).", "r²SCAN+rVV10 single point with electric field gradients (6 atoms, 1,280 k-points): 22 s on 4 vCPUs (AMD EPYC).", "r²SCAN+rVV10 single point (6 atoms, 576 k-points): 18 s on 4 vCPUs (AMD EPYC).", "Together these used 5.6 vCPU-minutes."]}}